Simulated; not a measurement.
{"formula": "LaAlWO6", "space_group": "P312", "property": "elastic stiffness", "method": {"name": "r²SCAN, from the stresses under strains of about 1% with the atoms relaxed, at 0 K", "program": "dft", "known_error": "In our tests of r²SCAN on semiconductors and insulators without moments, the bulk modulus was typically 6% from the measured one (167 crystals), and the shear modulus 4%, mostly too high (57)."}, "notes": ["The constants are the independent ones, in Voigt's notation, with x along a and y in the plane of a and b.", "The first three moduli are a polycrystal's, as Hill's means of Reuss's and Voigt's bounds, and they give the sound speeds and the Debye temperature. The hydrostatic bulk modulus is a single crystal's, in the limit of zero pressure. The minimum conductivity is Cahill's estimate of what vibrations alone would carry in the same solid fully disordered, at high temperature, and isn't the crystal's.", "An elastically stable crystal can still have unstable vibrations.", "The values leave out spin–orbit coupling.", "The remaining notes are on the crystal's structure and ground state.", "In a wide-gap oxide of Ti, V, Nb, Ta, Mo or W, the gap in r²SCAN is typically 0 to 15% below the measured edge of absorption, by our tests."], "values": {"bulk_modulus_GPa": 153, "shear_modulus_GPa": 59.0, "young_modulus_GPa": 157, "poisson_ratio": 0.33, "elastically_stable": true, "elastic_constants_GPa": {"C11": 286, "C12": 131, "C13": 97.5, "C33": 192, "C44": 53.5, "C15": -29.9}, "density_g_per_cm3": 6.43, "hydrostatic_bulk_modulus_GPa": 149, "bulk_modulus_bounds_GPa": [149, 157], "shear_modulus_bounds_GPa": [52.0, 66.1], "universal_anisotropy_index": 1.4, "bulk_over_shear_modulus": 2.59, "young_moduli_along_x_y_z_GPa": [176, 176, 146], "linear_compressibilities_along_x_y_z_per_TPa": [1.55, 1.55, 3.64], "longitudinal_sound_speed_km_per_s": 6.0, "transverse_sound_speed_km_per_s": 3.03, "mean_sound_speed_km_per_s": 3.4, "debye_temperature_K": 432, "minimum_lattice_thermal_conductivity_W_per_m_K": 1.2}, "structure": {"cell": {"a": 5.065, "c": 5.185}, "sites": [["La", "1a", 0, 0, 0], ["Al", "1d", "1/3", "2/3", 0.5], ["W", "1f", "2/3", "1/3", 0.5], ["O", "6l", 0.002, 0.3804, 0.7057]], "relaxed_in": "r²SCAN", "starting_structure": "a calculated one from the Alexandria database"}, "ground_state": {"method": "r²SCAN", "program": "dft", "energy_above_hull_meV_per_atom": 41, "magnetic_order": "none"}, "run_times": {"this_property": ["r²SCAN relaxation in a fixed cell for the elastic constants, 4 runs (9 atoms, 6×6×6 k-mesh): from 14 s (5 steps) to 16 s (6 steps) on 16 vCPUs (AMD EPYC), summing to 59 s.", "r²SCAN relaxation in a fixed cell for the elastic constants (9 atoms, 6×6×6 k-mesh, 1 step): 13 s on 4 vCPUs (AMD EPYC).", "Together these used 17 vCPU-minutes."]}}